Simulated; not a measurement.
{"step": "Ni(acac)2* → Ni(CH3C(O)CHC(CH2)O)(acac)* + H*", "covered_by": "Si*, 4 in the cell, or 2.6 a nm²", "abbreviations": {"acac": "acetylacetonate, C5H7O2"}, "face": "NiSi(111)", "about": "Part of a network of reactions for the thermal atomic layer deposition of NiSi on itself. The slab was cut from the crystal at rev-vdW-DF2's lattice (a = 5.156, b = 3.364, c = 5.600 Å), and is 8.2 Å thick, with its lowest 57% of atoms held and Ni and Si outermost. In rev-vdW-DF2 it had the lowest surface energy, by only 1 to 3%, of 39 endings of 9 low-index faces that aren't polar, each in its smallest cell, at chemical potentials midway between those of the film's equilibria with its two neighbouring solids. In rev-vdW-DF2's tests of this slab with Cl, CO and an adatom, a finer k-mesh than the energies' moved an energy of adsorption by up to 0.01 eV (0.8%), a wider cell (where the site was the same) by 0.009 eV (0.7%), and more held layers by 0.03 eV (2.3%), where the percentages are of those energies' mean size.", "method": "Plane-wave PAW DFT in our DFT code. rev-vdW-DF2 made the structures and vibrations, from starts that learned potentials proposed, and r²SCAN+rVV10, optB88-vdW and RPBE are single points on those structures. optB88-vdW is close kin to rev-vdW-DF2, so their agreement shows little. RPBE has no dispersion, so it binds large fragments too weakly, to the slab and to each other. A star marks what is adsorbed. Energies are electronic, with no zero-point energy unless they say so. PET-MAD ran with D3 dispersion. The slab is Ni56Si64, with its lowest 68 atoms held, in a cell of 1.54 nm² by 25 Å, with a dipole correction. Its k-mesh is 2×2 shifted for structures and 3×3 shifted for energies, which are extrapolated from a Gaussian smearing of 0.2 eV. Each energy had a search for lower electronic states. rev-vdW-DF2's also tested for a magnet, and the other methods have spin only where it found one. In a bond or a structure the slab's atoms are marked (s) and the layer's (l), and z is from the slab's highest atom under the layer alone. Atoms count as bonded within 1.22 times the sum of their covalent radii plus 0.1 Å, and hollows of different stacking aren't told apart. Wavenumbers are with the slab held still, so by the reduced mass the stretch of a bond to one of its atoms is too low, by up to about half where that atom is much the lighter. The layer is held still too, so the stretch of a heavy atom's bond to one of its light atoms can be several times too low. The layer serves as the surface. Its atoms stay near their places in the lowest arrangement found in which all touch the slab, and none of the slab's moves by over about 1.8 Å. Each energy is taken against that layer alone. Whatever the equation names is added to the whole layer. Whether such a layer would form, or last at a process's temperature, isn't tested here. Each reactant and product is at its lowest found, in a cell of its own with the whole layer.", "the_layer_alone_in_rev-vdW-DF2": {"copies_by_their_bonds": {"Si to 2 Ni and 3 Si": 4}}, "search": "The learned potential PET-MAD began 18 scans and 40 guesses with the bonds half made, and refined the lowest. DFT tried 3 of its lowest paths, and a lower one may exist. Moves between sites are taken to be faster than the step.", "known_errors": ["Against 15 barriers of small molecules on Ru, Rh, Ir and NiAl, derived from measurements (three are those of functionals that match molecular beams, one of them RPBE), the mean absolute error was 0.41 eV (46% of the mean size) in rev-vdW-DF2, 0.50 (55%) in r²SCAN+rVV10, 0.35 (39%) in optB88-vdW and 0.16 (18%) in RPBE. On average rev-vdW-DF2 put the 7 from the gas 0.56 eV (77%) too low, the 5 splittings on the surface 0.29 eV (31%) too low and the 3 recombinations 0.28 eV (22%) too high. In rev-vdW-DF2, 29 differences between them of over 0.2 eV (0.87 on average) were 58% off, and 86% had the right sign. So rev-vdW-DF2 missed our pass mark (0.2 eV and 25%, with differences under 50% off and 85% right in sign). RPBE met it. Trends between faces are barely tested. No measured case had a halogen, a precursor or a large ligand, or was on Mo or a silicide.", "In all 26 whole reactions that were checked against tabulated enthalpies (of metal halides, carbonyls and RuO₄), all four methods put the way from the gaseous precursor to the film too far uphill, by a mean 1.6 to 1.9 eV a molecule (47% to 57% of the mean size). Their spread doesn't show this error, and how it's shared among the steps is unknown.", "That check is of clean faces. Among spectators only two values were checked, water's binding among O on Ru and CO's barrier to burning among O on Rh (with 0.44 of a layer, against the measured 0.5), and the mean absolute error was 0.18 eV (20% of the mean size) in rev-vdW-DF2, 0.33 (37%) in r²SCAN+rVV10, 0.18 (21%) in optB88-vdW and 0.27 (30%) in RPBE. These are too few for a pass.", "A lower arrangement may exist. A fragment that is no step's reactant has seldom had such a start.", "Of 161 random states and tops on covered faces, a search twice as long from another seed found one lower by over 0.1 eV for 29 (18%), by 1.12 eV at most, and only a higher one for 25. It found one for 1 of the 2 that had none.", "In 14 random cases with no spin in the narrower cells, VASP's r²SCAN+rVV10 gave the saddles' heights over their two ends within 0.008 eV of this program's on average (1.0% of their mean size), and 0.04 eV at worst."], "outcome": "The top is a saddle that was converged on DFT's forces, with a negative curvature along its mode. DFT relaxations from its two sides gave the structures before and after it. Those could stop at 0.05 eV/Å, so either may be a shelf and no true minimum.", "top_above_the_reactants_eV": {"covered": {"rev-vdW-DF2": 1.21, "r²SCAN+rVV10": 1.56, "optB88-vdW": 1.3, "RPBE": 1.38, "range": "0.35 eV, 26% of their mean size (0.35 eV without RPBE)"}, "clean": {"rev-vdW-DF2": 0.47, "r²SCAN+rVV10": 0.49, "optB88-vdW": 0.64, "RPBE": 0.74}}, "top_above_the_free_molecule_eV": {"covered": {"rev-vdW-DF2": -0.48, "r²SCAN+rVV10": -0.82, "optB88-vdW": -0.54, "RPBE": 1.99, "range": "2.81 eV, 293% of their mean size (0.34 eV without RPBE)", "signs": "differ, but only by RPBE's"}, "clean": {"rev-vdW-DF2": -2.0, "r²SCAN+rVV10": -2.37, "optB88-vdW": -2.01, "RPBE": 0.74}}, "rise_of_the_top_from_the_clean_face_eV": {"rev-vdW-DF2": 1.52, "r²SCAN+rVV10": 1.55, "optB88-vdW": 1.47, "RPBE": 1.26, "range": "0.29 eV, 20% of their mean size (0.08 eV without RPBE)", "signs": "agree"}, "rates": {"about": "By transition-state theory, at kT/h over the highest in free energy of the top and the two sides, with no tunnelling, diffusion or count of equivalent paths. Where two fragments meet, a constant is per site, and is to be multiplied by both coverages. The adsorbate's atoms vibrate harmonically on a rigid slab, with imaginary modes and those under 50 cm⁻¹ raised to that, which understates the entropy of what is loosely bound. They leave out the layer's own vibrations and the entropy of its arrangements. The products apart have no energy here, so no rise to them is counted.", "°C": [200, 300, 400], "forward": {"rev-vdW-DF2_zero_point_change_to_the_top_eV": -0.14, "rev-vdW-DF2_prefactor_over_the_top_at_300_°C_per_s": "2.4e+12", "log10_rate_constant_per_s": {"rev-vdW-DF2": [0.9, 2.9, 4.3], "r²SCAN+rVV10": [-2.8, -0.1, 1.7], "optB88-vdW": [-0.1, 2.1, 3.7], "RPBE": [-0.9, 1.4, 3.1], "range": [3.7, 3.0, 2.6], "range_without_RPBE": [3.7, 3.0, 2.6]}}, "from_the_gas": {"about": "Of an ideal gas that is trapped at every collision, and then either leaves or takes this step, on 15 sites a nm².", "collisions_per_site_and_s_at_10_Pa": [5000.0, 4600.0, 4200.0], "log10_chance_per_collision": {"rev-vdW-DF2": [-1.0, -2.0, -2.8], "r²SCAN+rVV10": [0.0, 0.0, -0.4], "optB88-vdW": [-0.5, -1.6, -2.4], "RPBE": [-27.3, -23.8, -21.3], "range": [27.3, 23.8, 20.9], "range_without_RPBE": [1.0, 2.0, 2.4]}}}, "in_rev-vdW-DF2": {"apart": {"Ni(acac)2*": "Ni to 1 Ni; O to 1 Si (×3); C to 1 Si"}, "along_the_path": {"before": {"eV_against_the_top_on_the_structures_mesh": -1.17, "parting_C2–H5_Å": 1.1, "bonded": "O to 1 Si (×2); C to 1 Si"}, "top": {"eV_against_the_top_on_the_structures_mesh": 0.0, "parting_C2–H5_Å": 1.49, "bonded": "Ni to 1 Ni; H to 1 Si; O to 1 Si (×2); C to 1 Si (×2)"}, "after": {"eV_against_the_top_on_the_structures_mesh": -0.62, "parting_C2–H5_Å": 2.87, "bonded": "Ni to 1 Ni; H to 1 Si; O to 1 Si (×2); C to 1 Si (×2)"}}, "at_the_top": {"bonds_to_the_slab_Å": {"Ni1–Ni(s)": [2.77], "H5–Si(l)": [1.75], "O7–Si(s)": [1.84], "C8–Si(s)": [2.06], "C10–Si(l)": [1.95], "O15–Si(s)": [1.76]}, "own_bonds_Å": {"C2–C6": 1.39, "Ni1–O7": 1.93, "C6–O7": 1.39, "C6–C8": 1.45, "C8–C10": 1.56, "C10–C11": 1.52, "Ni1–O15": 1.97, "C10–O15": 1.47, "C16–C20": 1.5, "Ni1–O21": 1.84, "C20–O21": 1.29, "C20–C22": 1.4, "C22–C24": 1.4, "C24–C25": 1.5, "Ni1–O29": 1.84, "C24–O29": 1.29}, "bader_charge_e": -2.21, "bader_charges_e": {"Ni1": 0.94, "C2": -0.06, "C6": 0.45, "O7": -1.25, "C8": -0.44, "C10": -0.15, "C11": 0.04, "O15": -1.24, "C16": 0.01, "C20": 0.73, "O21": -1.07, "C22": -0.05, "C24": 0.72, "C25": 0.02, "O29": -1.08}, "work_function_eV": {"the_layer_alone": 4.86, "with_it": 3.88}, "moment_of_the_cell_μB": 0.33, "wavenumbers_cm-1": "1146i 42 47 52 74 84 92 96 108 145 163 164 171 175 232 237 247 255 275 281 311 332 345 381 408 425 448 463 497 510 526 575 609 631 635 652 683 714 745 772 831 856 913 933 936 955 961 996 1006 1007 1016 1018 1063 1080 1105 1138 1172 1228 1234 1269 1339 1342 1352 1370 1378 1405 1416 1423 1424 1431 1434 1495 1505 1513 2924 2925 2926 2993 2999 3001 3006 3013 3024 3050 3053 3113 3115", "structure_Å": "Ni1 0.00 0.00 2.28; C2 -3.26 1.60 3.04; H3 -3.61 2.45 3.63; H4 -3.47 0.61 3.44; H5 -4.34 1.40 2.02; C6 -2.07 1.73 2.33; O7 -1.71 0.61 1.61; C8 -1.39 2.94 1.90; H9 -1.75 3.84 2.44; C10 0.17 2.99 1.83; C11 0.82 3.62 3.04; H12 1.91 3.66 2.92; H13 0.44 4.64 3.19; H14 0.59 3.03 3.95; O15 0.79 1.67 1.61; C16 -1.18 -3.68 3.71; H17 -0.73 -4.41 4.38; H18 -1.39 -4.18 2.74; H19 -2.15 -3.35 4.11; C20 -0.29 -2.50 3.46; O21 -0.87 -1.51 2.89; C22 1.07 -2.55 3.79; H23 1.46 -3.46 4.25; C24 1.97 -1.50 3.55; C25 3.43 -1.64 3.88; H26 3.82 -0.70 4.29; H27 3.98 -1.85 2.94; H28 3.61 -2.47 4.58; O29 1.65 -0.38 3.00; Ni(s) 0.12 -0.58 -0.43; Si(l) -5.28 0.78 0.68; Si(s) -1.83 0.63 -0.23; Si(s) -1.93 3.18 -0.07; Si(l) 0.34 3.86 0.09; Si(s) 1.33 1.40 -0.04"}}, "notes": ["Ni(acac)2* is bound differently on the clean face (Ni to 1 Si; C to 1 Si; O to 1 Si (×2)), so the two faces' values are of unlike states.", "The two faces' tops are bound in unlike ways, so their difference includes a change of path.", "In RPBE the reactant lies above the free molecule at this structure, so barriers and rates from that state mean little there."], "run_times": ["a search for a fragment's layers with the learned potential PET-MAD (148 atoms): 4,664 s on 16 vCPUs (AMD EPYC).", "anneals by molecular dynamics, and relaxations with a learned potential, and not DFT (124 atoms): 151 s on one shared H100.", "relaxations with a learned potential, and not DFT (124 atoms): 2 s on one shared H100.", "rev-vdW-DF2 relaxation of a slab in our DFT code, 3 runs (124 atoms): 128 to 568 s each on 16 vCPUs (AMD EPYC, Intel Xeon).", "rev-vdW-DF2 single point on a slab in our DFT code, with a search for lower electronic states, 3 runs (124 to 153 atoms): 43 to 1,116 s each on 16 vCPUs (AMD EPYC, Intel Xeon).", "a search for a fragment's poses with the learned potential PET-MAD (153 atoms): 2,986 s on 16 vCPUs (Intel Xeon).", "a search for a step's saddles with the learned potential PET-MAD (153 atoms): 3,053 s on 16 vCPUs (AMD EPYC).", "rev-vdW-DF2 search for a saddle and its ends in our DFT code, with the learned potential PET-MAD choosing the steps (153 atoms): 2,466 s on 16 vCPUs (AMD EPYC).", "r²SCAN+rVV10 single point on a slab in our DFT code, with a search for lower electronic states (124 atoms): 241 s on 16 vCPUs (AMD EPYC).", "optB88-vdW single point on a slab in our DFT code, with a search for lower electronic states (124 atoms): 63 s on 16 vCPUs (AMD EPYC).", "RPBE single point on a slab in our DFT code, with a search for lower electronic states (124 atoms): 107 s on 16 vCPUs (Intel Xeon).", "r²SCAN+rVV10 single point on a slab in our DFT code, with a search for lower electronic states (153 atoms): 426 s on 32 vCPUs (AMD EPYC).", "optB88-vdW single point on a slab in our DFT code, with a search for lower electronic states (153 atoms): 434 s on 32 vCPUs (AMD EPYC).", "RPBE single point on a slab in our DFT code, with a search for lower electronic states (153 atoms): 232 s on 32 vCPUs (AMD EPYC).", "rev-vdW-DF2 force constants of an adsorbate by finite differences in our DFT code, 5 runs (153 atoms): 1,094 to 3,249 s each on 16 vCPUs (AMD EPYC, Intel Xeon)."]}